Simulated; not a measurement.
{"film": "amorphous In–Ga–Zn oxide (In:Ga:Zn = 5:1:3)", "defect": "an oxygen vacancy", "series": "Oxygen vacancies in amorphous In–Ga–Zn oxide (In:Ga:Zn = 5:1:3), from site to site", "method": "Plane-wave PAW DFT in our DFT code, at the one k-point (¼, ¼, ¼) and at the film's own fixed lattice. r²SCAN found the structures, with the middle of a smooth cutoff at 330 eV in the searches and then at 540 eV. HSE06, DD-PBE0 and HISS are single points at those structures, at 510 eV. DD-PBE0 has 1/ε∞ = 0.255 of exact exchange, by the film's calculated ε∞, and HISS is a double range-separated hybrid. An even number of electrons was relaxed without spin, and then tested for a lower magnetic state in r²SCAN, but in the hybrids only at saddles with a narrow gap. \"HSE06, relaxed\" is no single point, but has each structure converged again in HSE06. At each charge DFT relaxed starting structures about the site, and for a full shell that stayed there a learned potential proposed more. The lowest form at the site was taken, which needn't be the lowest in the cell. Where hops were searched, it then settled, step by step, into any lower minimum that it reaches with its electrons kept, either over less than 0.2 eV or, if that minimum is no hop away, by a way no higher than its lowest hop. Values are for the settled form unless they say otherwise. A vacancy lies at that O site of the perfect film which is left over when all O are matched to those by the least movement, so it can move while trapped electrons stay on some of the same metals. An ionised one often settles at another site, and its main level then includes that move. Annealing, which wasn't done, would let an ionised one find lower sites and the glass close up further about it, and so raise its levels. A formation energy has the Fermi level at the conduction edge, counts O from ½O₂ and H from ½H₂ at rest, and has Kumagai and Oba's correction for a charge's images. A level (q/q′) is the Fermi level at which those charges tie. Levels are counted from the same method's conduction edge in the perfect cell, with its atoms at rest, so a negative one is in the gap and a positive one in the band. That edge is at Γ, from a 2×2×2 mesh. Electrons that spread over more than a quarter of the atoms are the band's, and give no value. Atoms' shares and charges, lengths and harmonic wavenumbers are r²SCAN's. A free energy adds the ideal gas and three modes for each atom that comes or goes, and no other change in the film's vibrations or edges. To see whether the glass itself had relaxed, each full shell's form was undone, with any missing O put back in the best of up to 25 holes. A form one hop away wasn't, and may include such a gain. It's the end of one of the lowest few hops, and others may end lower. In, Ga and Zn count as bonded to O within 2.65, 2.35 and 2.5 Å, and to H within 2.45, 2.2 and 2.25. A bond to O is broken or made if it passes that by 0.15 Å on both sides. Coordinates are in Å from the O, the vacant site, the H or the middle of two H.", "film's_making": "The film is modelled by 6 cubic, periodic and stoichiometric cells of 168 atoms, with no surface and no hydrogen of their own. A learned potential cooled each from a melt, at 10 K/ps from 1,900 to 700 K, at no pressure. 2 more of this film's cells were dropped for beginning to crystallise. r²SCAN relaxed the cells to zero pressure, though a cube keeps a shear stress of about 1 GPa, and aged them: it put a vacancy (neutral, and +2) or a proton at each O, or a hydride beside each metal atom, relaxed, undid that and relaxed again, and kept any form that was over 0.04 eV lower with no O–O or metal–metal bond. A wider search can still find lower ones. A sputtered or ALD film isn't made so, and its structure may differ.", "known_errors": "At 34 sites r²SCAN's search was repeated with twice the effort and another seed. Of their 60 forms, 49 kept their energy within 0.05 eV. Seven came out lower, by up to 0.4 eV (about 30% of r²SCAN's gap), and four higher, by up to 0.75. Forms in five compositions were relaxed again in cells eight times as large, in r²SCAN at the lower cutoff and with no new search. Some bare vacancies then gave their electrons to the band, and fell by 0.4 to 1.5 eV (30% of r²SCAN's gap or more), so the small cell can hold forms that a film wouldn't. They were all three neutral ones whose filled level lay within 0.3 eV of the conduction edge, three of 13 from there to 0.7, and seven of nine at +1 within 0.6, but none of 13 deeper forms. With electrons kept at the defect, 39 levels moved by 0.05 eV (root mean square; 4% of that gap), and 81 formation energies by 0.06, but 20 others, in which more than five atoms move over 0.5 Å, by 0.18 (15%). At the same structures, 16 r²SCAN levels differed in VASP by 0.04 eV, and 40 formation energies by 0.07 (root mean squares; 3 and 5% of the gap). From each method's conduction edge, 29 levels lay on average 0.57 eV higher in r²SCAN than in the RPA with G₀W₀'s edge, and 0.40 higher in HSE06 (19 and 14% of G₀W₀'s gap). DD-PBE0's and HISS's differed from the RPA's by 2 and 5% of it (root mean squares), though their gaps are 17% wider. Where the ionised vacancy barely stays at its site, how far it settles depends on the search. ", "lab_check": "We found no measured thermodynamic level or formation energy of this defect in an amorphous film, so those and their trends with composition are unchecked. In crystalline ZnO, each method makes the vacancy deep, with no stable +1 charge, as is observed. Its filled level's depth there was 32% (1.0 eV) less than its absorption peak's energy in HSE06, which misses our bar of 0.8 eV, and 9 to 11% less in DD-PBE0 and HISS. With no bar set, 53 neutral vacancies' filled levels in amorphous InGaZnO₄ were compared with the mean optical depths of states in two sorts of transistor, which were put down to vacancies only by comparison with DFT. On average HSE06's were 17 and 31% too shallow, DD-PBE0's 36 and 13% too deep, and HISS's within 15%. HSE06's gap of amorphous InGaZnO₄ is 21% under measured ones, and DD-PBE0's and HISS's are 8 to 9% over.", "cell": {"atoms": "In40 Ga8 Zn24 O96", "side_Å": 12.89, "film's_density_g/cm³": 6.31}, "site": "cell 6, site 78 (In3Zn), an O that was chosen at random, apart from its cell's others", "that_O_in_the_perfect_film": {"its_metals_(and_how_many_O_each_has)": "Zn at 1.90 Å (4 O), In at 2.14 Å (6 O), In at 2.18 Å (6 O), In at 2.36 Å (5 O)", "Bader_charge_e": -1.28, "electron's_potential_energy_over_the_mean_at_O_eV": 0.09, "atoms_within_3.5_Å_xyz": "O 0.00 0.00 0.00; Zn 1.16 1.50 0.04; In -0.77 -0.11 1.99; In -1.74 0.43 -1.23; In -0.01 -2.20 -0.85; O -0.17 -2.34 1.28; O -2.61 -0.07 0.68; O 1.76 -1.63 -1.67; Zn 2.83 -0.97 -0.31; O -1.30 2.51 -1.07; O -1.63 -1.55 -2.08; O 2.88 0.78 0.72; O 0.11 0.44 -3.12; O 1.07 0.41 3.05; O 0.61 3.16 0.97; O 1.55 2.53 -1.59"}, "cell's_gap_eV": {"r²SCAN": 1.07, "HSE06": 2.14, "DD-PBE0": 2.88, "HISS": 3.07, "HSE06, relaxed": 2.16}, "calculated_static_permittivity_in_the_correction": 14.3, "charges": [{"charge": "+2", "starting_structures": "29, of which 7 went to another place or bonding", "has_settled_at_another_O_site": {"its_metals_(and_how_many_O_each_has)": "Zn at 2.04 Å (4 O), Zn at 2.09 Å (4 O), In at 2.09 Å (6 O), In at 2.14 Å (6 O)", "Bader_charge_e": -1.3, "electron's_potential_energy_over_the_mean_at_O_eV": 0.4}, "from_the_chosen_site_Å": 3.02, "film's_change": {"furthest_move": "O by 2.88 Å", "move_over_0.5_Å": "7 O, 4 Zn and 3 In", "bonds_broken": "5 In–O and 6 Zn–O", "bonds_made": "6 In–O and 6 Zn–O"}, "atoms_within_3.5_Å_xyz": "O 0.85 1.37 -1.53; In -0.52 1.20 1.99; In -0.27 -2.38 -0.21; Zn 1.35 -0.48 -1.99; O 1.62 0.80 1.82; Zn 2.10 1.57 0.03; O -1.72 -1.48 -1.34; O -2.27 0.24 1.40; O 2.76 -0.20 -0.57; Zn -0.77 2.46 -1.23; O 1.36 -2.29 1.08; Zn 2.60 -0.84 1.27; O -0.47 2.94 0.67; In -3.29 -0.28 -0.36; O -2.52 1.61 -1.48; O 1.33 -2.36 -2.01; O -1.21 -2.69 1.72", "formation_energy_eV": {"r²SCAN": 1.5, "HSE06": 1.55, "DD-PBE0": 2.21, "HISS": 2.53, "HSE06, relaxed": 1.63}, "of_which_the_images'_correction_in_r²SCAN_eV": 0.29, "formation_energy_at_the_chosen_site,_before_it_settles_eV": {"r²SCAN": 2.64, "HSE06": 2.8, "DD-PBE0": 3.46, "HISS": 3.85, "HSE06, relaxed": 2.87}}, {"charge": "+1", "starting_structures": "5, of which 2 gave electrons to the conduction band", "trapped_electrons": {"of_the_highest_filled_level": "Zn with 3 O has 18% (and gains 0.26 e), In with 5 O has 12% (and gains 0.22 e)", "closest_of_those_metals": "Zn–In at 3.04 Å, against 3.19 in the perfect film"}, "film's_change": {"furthest_move": "Zn by 0.73 Å", "move_over_0.5_Å": "1 Zn, 1 O and 1 In", "bonds_broken": "1 In–O and 2 Zn–O", "bonds_made": "1 In–O and 2 Zn–O"}, "trapped_electrons'_Kohn–Sham_level_eV": {"r²SCAN": -0.16, "HSE06": -0.54, "DD-PBE0": -1.19, "HISS": -0.96, "HSE06, relaxed": -0.62}, "formation_energy_eV": {"r²SCAN": 3.21, "HSE06": 3.27, "DD-PBE0": 3.63, "HISS": 4.19, "HSE06, relaxed": 3.31}, "of_which_the_images'_correction_in_r²SCAN_eV": 0.09}, {"charge": "0", "starting_structures": "35, of which 9 gave electrons to the conduction band", "trapped_electrons": {"of_the_highest_filled_level": "Zn with 3 O has 19% (and gains 0.47 e), In with 5 O has 13% (and gains 0.42 e)", "closest_of_those_metals": "Zn–In at 2.75 Å, against 3.19 in the perfect film"}, "film's_change": {"furthest_move": "In by 0.51 Å", "move_over_0.5_Å": "1 In"}, "atoms_within_3.5_Å_xyz": "Zn 0.98 1.37 0.17; In -0.66 -0.01 1.89; In -1.67 0.38 -1.33; O -0.12 -2.31 1.01; O -2.48 -0.10 0.59; In 0.09 -2.59 -1.16; O 1.78 -1.56 -1.68; Zn 2.80 -0.97 -0.26; O -1.29 2.47 -1.06; O 2.85 0.79 0.74; O 0.02 0.41 -3.03; O -1.60 -1.65 -2.07; O 1.55 2.38 -1.48; O 1.14 0.44 3.14; O 0.58 3.16 1.01", "trapped_electrons'_Kohn–Sham_level_eV": {"r²SCAN": -0.07, "HSE06": -0.45, "DD-PBE0": -1.1, "HISS": -0.78, "HSE06, relaxed": -0.61}, "formation_energy_eV": {"r²SCAN": 3.4, "HSE06": 3.27, "DD-PBE0": 3.32, "HISS": 3.9, "HSE06, relaxed": 3.26}}], "level_(+2/0)_from_the_conduction_edge_eV": {"r²SCAN": 0.95, "HSE06": 0.86, "DD-PBE0": 0.56, "HISS": 0.68, "HSE06, relaxed": 0.82}, "stable_charge_at_the_conduction_edge,_before_any_hop": {"r²SCAN": "+2", "HSE06": "+2", "DD-PBE0": "+2", "HISS": "+2", "HSE06, relaxed": "+2"}, "those_methods_agree_on_it": true, "levels_with_every_charge_at_the_chosen_site_eV": {"(+2/0)": {"r²SCAN": 0.38, "HSE06": 0.24, "DD-PBE0": -0.07, "HISS": 0.02, "HSE06, relaxed": 0.2}, "(+2/+1)": {"r²SCAN": 0.57, "HSE06": 0.47, "DD-PBE0": 0.17, "HISS": 0.34, "HSE06, relaxed": 0.44}, "(+1/0)": {"r²SCAN": 0.19, "HSE06": 0.01, "DD-PBE0": -0.31, "HISS": -0.29, "HSE06, relaxed": -0.05}}, "correlation_energy_U_there,_the_second_electron's_level_less_the_first's_eV": {"r²SCAN": -0.38, "HSE06": -0.47, "DD-PBE0": -0.48, "HISS": -0.63, "HSE06, relaxed": -0.49}, "notes": ["At charge +2, it settled further once its search was pooled with another in this cell.", "At charge +2, the film doesn't go back once the defect is undone, but in r²SCAN stays 0.39 eV over where it began.", "At charge +1, in r²SCAN and HSE06, the highest filled level lies over the conduction edge or within 0.6 eV of it, so in a larger cell the band may take its electrons.", "At charge 0, in r²SCAN, the highest filled level lies over the conduction edge or within 0.3 eV of it, so in a larger cell the band may take its electrons.", "At charge 0, r²SCAN's search found a way under 0.2 eV high on which it gives electrons to the conduction band."], "note_on_the_runs": "A run of rough relaxations has up to four, with the time of all and the steps of the longest.", "run_times": ["rough r²SCAN relaxations of a search, in our DFT code, 30 runs (167 to 168 atoms): 54 to 527 s each on 8 vCPUs (AMD EPYC, Intel Xeon).", "relaxations with a learned potential, and not DFT, 2 runs (167 atoms): 6 s each on one shared H100.", "rough r²SCAN relaxations of a search, in our DFT code, 9 runs (167 to 168 atoms): 166 to 1,674 s each on 4 vCPUs (AMD EPYC, AMD EPYC 9755, Intel Xeon).", "r²SCAN relaxation and single point, in our DFT code, 6 runs (167 to 168 atoms): 222 to 352 s each on 8 vCPUs (AMD EPYC, AMD EPYC 9755, Intel Xeon).", "single points in HSE06, DD-PBE0, HISS, with the search for lower states, in our DFT code, 2 runs (167 atoms): 56 to 114 s each on one H100.", "HSE06 relaxation and single point, in our DFT code, 2 runs (167 atoms): 22 to 46 s each on one H100.", "single points in HSE06, DD-PBE0, HISS, with the search for lower states, in our DFT code, 3 runs (167 to 168 atoms): 38 to 62 s each on one H200.", "HSE06 relaxation and single point, in our DFT code, 3 runs (167 to 168 atoms): 23 to 29 s each on one H200.", "the molecule O₂ in each method, in our DFT code (2 atoms): 43 s on one H200.", "r²SCAN force constants by finite differences, in our DFT code (168 atoms): 285 s on 8 vCPUs (AMD EPYC).", "single points in r²SCAN, HSE06, DD-PBE0, HISS, with the search for lower states, in our DFT code (168 atoms): 125 s on one H200.", "single points in HSE06, with the search for lower states, in our DFT code (168 atoms): 42 s on one H200."]}